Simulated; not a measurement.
{"formula": "Fe3Rh3Ir2", "space_group": "Pmmm", "property": "Mössbauer parameters", "of": {"nucleus": "193Ir"}, "method": {"name": "r²SCAN", "program": "dft", "known_error": "These runs use the DFT code's usual PAW data, as the ground state did."}, "notes": ["The hyperfine field rests on the calculated magnetic order, leaves out its orbital and dipolar parts, which can be as large, and isn't given as a value. It has hardly been tested at this nucleus, and may be several times off.", "Spin–orbit coupling is left out, which can move the gradients at and beside Ir. In our tests it moved some heavy elements' by next to nothing, and Bi's in Bi₂Se₃ by over half.", "The gradients are those of the magnetic state, whose order, uneven filling of the orbitals or slight distortion can give a site a gradient or an asymmetry that the structure's symmetry forbids.", "Where the asymmetry is near 1, the signs and Vzz's axis say little.", "The remaining notes are on the crystal's structure and ground state.", "r²SCAN puts the magnetic metals Cr, Fe and Co too low in energy beside many of their compounds, so one that has been made can seem unstable, most of all where that element is among its competing phases.", "r²SCAN can give a metal moments that are too large, or that the real one lacks, and can choose the wrong order."], "structure": {"cell": {"a": 3.866, "b": 3.878, "c": 7.153}, "sites": [["Fe", "1a", 0, 0, 0], ["Fe", "1c", 0, 0, 0.5], ["Fe", "1f", 0.5, 0.5, 0], ["Rh", "1h", 0.5, 0.5, 0.5], ["Rh", "2r", 0, 0.5, 0.2412], ["Ir", "2s", 0.5, 0, 0.2411]], "relaxed_in": "r²SCAN", "starting_structure": "a calculated one from the Alexandria database"}, "values": {"sites": {"Ir": {"isomer_shift_mm_per_s": 0.7, "quadrupole_splitting_mm_per_s": 1.06, "Vzz_1e21_V_per_m2": 6.13, "asymmetry": 0.88, "Vzz_axis": "along c", "contact_hyperfine_field_T": null}}}, "ground_state": {"method": "r²SCAN", "program": "dft", "energy_above_hull_meV_per_atom": 71, "magnetic_order": "antiferromagnetic"}, "notes_on_the_results": {"notes": ["The parameters are for atoms at rest. Velocities are for the γ ray of 73 keV. The splitting has the sign of eQVzz, for the ground level's tabulated quadrupole moment Q of +751 mb (Stone, IAEA, INDC(NDS)-0833, 2021).", "At Ir the calculation gives a contact hyperfine field of zero.", "By Löwdin's projections in the DFT code, Ir's d orbitals hold 8.05 electrons, and dxy + dx²−y² − (dxz + dyz)/2 − dz² is −0.04, with z along the axis of Vzz. These counts move charge from anions to cations, so they compare only between sites with like neighbours, and to about 0.03 electron. A positive imbalance makes Vzz more positive, but uneven p orbitals, which aren't counted, often outweigh it.", "The isomer shift is against Ir metal, from the density at the nucleus by a straight line that is fitted to the measured shifts of 7 sites. So few sites make the known error itself unsure, and five of them are complex ions, which we calculated in salts of our own choice."]}, "run_times": {"this_property": ["r²SCAN single point with electric field gradients (16 atoms, 882 k-points, spin-polarised): 3.5 min on 16 vCPUs (Intel Xeon).", "r²SCAN single point with electric field gradients on a coarser k-mesh as a check (16 atoms, 420 k-points, spin-polarised): 95 s on 16 vCPUs (Intel Xeon).", "r²SCAN single point (16 atoms, 400 k-points, spin-polarised): 2.4 min on 16 vCPUs (AMD EPYC).", "Together these used 2.0 vCPU-hours."]}}